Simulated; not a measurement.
{"material": "amorphous Y₁O₀.₉₁N₀.₃₉ on Ga₂AsP", "family": "amorphous insulators on silicon, germanium and other cubic channels", "design": {"channel": "Ga2AsP", "host": "Y", "guest": null, "share": 0.2, "nitrogen": 0.3}, "what": "one periodic stack of amorphous Y₁O₀.₉₁N₀.₃₉ and Ga₂AsP(001), with two interfaces", "formula": "Ga48Y54As20N24O57P20", "method": "A stack is periodic, with two abrupt interfaces on Ga₂AsP(001), and has no native oxide, interlayer, hydrogen or fixed charge. Both of the channel's faces end in Ga. The insulator has just enough extra anions to take the electrons of the faces' cut bonds. The channel is an unstrained, ordered cell of eight atoms, and not a random alloy. The insulator was melted and quenched between the faces by the learned potential PET-MAD, with every mass set to 25 u, under restraints that keep the channel whole, its back bonds free of anions, the anions apart and the film unpolarised. Then r²SCAN relaxed it for up to about eight steps at one k-point, with the channel's inner planes held, and lined up the two sides by the potentials at their atoms. The insulator's edges are medians over 6 cells of the glass alone, which PET-MAD quenched and r²SCAN relaxed. They are from PBE0 with 1/ε∞ of exact exchange, in one snapshot of PET-MAD's zero-point and 300 K vibrations. The channel's edges are HSE06's at r²SCAN's lattice, with the valence edge raised as spin–orbit coupling raises r²SCAN's. The code is our DFT code, but for the channel's lattice and spin–orbit shift and the glass's ε∞, which are VASP's.", "check_against_measurements": {"summary": "This method failed its check, against internal photoemission from one group on 12 channels and photoemission from seven groups on silicon. Between channels, a change in the insulator's conduction edge over the channel's valence edge was 0.68 eV off (root mean square), where 0.5 was allowed and predicting no change gives 0.70. A change of insulator was 0.69 eV off for electrons, against 0.64, and 0.87 for holes, against 0.92. Without silica, both were about twice as far off as predicting no change. Against internal photoemission, the conduction edges of insulators other than silica lay 0.5 eV too low on silicon, on average, and 0.5 eV too high on germanium. Barriers for holes were 0.7 eV too high on average, and Al₂O₃'s and HfO₂'s on silicon 0.9 to 2.3 eV too high. Nine of the alloy channels weren't compared, SiGe among them. The channel's gap, which the barrier for electrons subtracts, is unchecked, as are the density, the permittivity and the bonds.", "properties": {}}, "caveats": ["The potential feels no long-range field, and it sets where the ions near the interface end up, and so the interface's dipole. Melting eight pairs again in r²SCAN moved their mean barriers by up to 0.7 eV, and the standard errors leave that out.", "A stack has a gap if r²SCAN gives it over 0.3 eV at its one k-point. The others are averaged in, and the mean is unsound if they are the majority.", "By our own rule, a cell is partly crystallised if its cations' strongest Bragg peak is over half a perfect crystal's. Glassy ones have 0.15 to 0.4 of it, and some lie between.", "The hybrid's gaps of these glasses can miss those of real films by about 2 eV either way. Silica's is 9.9 eV against a measured 8.9 (Afanas'ev and Stesmans, 2000)."], "this_stack": {"electron_barrier_ev": 0.563, "hole_barrier_ev": 1.063, "r2scan_gap_at_one_k_point_ev": 1.081}, "mean_of_all_stacks": {"electron_barrier_ev": 0.742, "hole_barrier_ev": 0.884, "percent_with_a_gap": 100.0}, "partly_crystallised": false, "strongest_bragg_peak_of_the_cations": 0.316, "mean_atom_of_the_channel_faces": {"bonds_to_insulator_anions": 1.875, "bonds_to_insulator_cations": 0.125, "bonds_along_the_face": 0.0, "share_with_under_four_bonds": 0.125}, "largest_force_left_ev_angstrom": 0.213, "quench_ps": 13.8, "structure_from_learned_potential": {"lattice_angstrom": [[11.115, 0.0, 0.0], [0.0, 11.115, 0.0], [0.0, 0.0, 33.141]], "sites_fractional": [["Ga", 0.9878, 0.9881, 0.4213], ["Ga", 0.194, 0.1973, 0.4267], ["Ga", 0.0176, 0.5119, 0.4275], ["Ga", 0.237, 0.7395, 0.4206], ["Ga", 0.4421, 0.9795, 0.4197], ["Ga", 0.7923, 0.3156, 0.4224], ["Ga", 0.5629, 0.5267, 0.4265], ["Ga", 0.7687, 0.7689, 0.4161], ["P", 0.1261, 0.3743, 0.3818], ["As", 0.351, 0.126, 0.3777], ["P", 0.1214, 0.8711, 0.3788], ["As", 0.3858, 0.6219, 0.3801], ["P", 0.6381, 0.3879, 0.3789], ["As", 0.8694, 0.134, 0.3809], ["P", 0.6142, 0.8814, 0.3808], ["As", 0.8869, 0.6261, 0.3785], ["Ga", 0.0031, 0.2501, 0.3369], ["Ga", 0.239, 0.9944, 0.3347], ["Ga", 0.0061, 0.7504, 0.3352], ["Ga", 0.2464, 0.4975, 0.3365], ["Ga", 0.5033, 0.2502, 0.3377], ["Ga", 0.7437, 0.006, 0.3371], ["Ga", 0.5061, 0.7521, 0.3357], ["Ga", 0.7533, 0.5076, 0.335], ["P", 0.125, 0.125, 0.2935], ["As", 0.375, 0.375, 0.2935], ["P", 0.125, 0.625, 0.2935], ["As", 0.375, 0.875, 0.2935], ["P", 0.625, 0.125, 0.2935], ["As", 0.875, 0.375, 0.2935], ["P", 0.625, 0.625, 0.2935], ["As", 0.875, 0.875, 0.2935], ["Ga", 0.0044, 0.0, 0.2515], ["Ga", 0.2456, 0.25, 0.2515], ["Ga", 0.0044, 0.5, 0.2515], ["Ga", 0.2456, 0.75, 0.2515], ["Ga", 0.5044, 0.0, 0.2515], ["Ga", 0.7456, 0.25, 0.2515], ["Ga", 0.5044, 0.5, 0.2515], ["Ga", 0.7456, 0.75, 0.2515], ["P", 0.125, 0.375, 0.2096], ["As", 0.375, 0.125, 0.2096], ["P", 0.125, 0.875, 0.2096], ["As", 0.375, 0.625, 0.2096], ["P", 0.625, 0.375, 0.2096], ["As", 0.875, 0.125, 0.2096], ["P", 0.625, 0.875, 0.2096], ["As", 0.875, 0.625, 0.2096], ["Ga", 0.0044, 0.25, 0.1677], ["Ga", 0.2456, 0.0, 0.1677], ["Ga", 0.0044, 0.75, 0.1677], ["Ga", 0.2456, 0.5, 0.1677], ["Ga", 0.5044, 0.25, 0.1677], ["Ga", 0.7456, 0.0, 0.1677], ["Ga", 0.5044, 0.75, 0.1677], ["Ga", 0.7456, 0.5, 0.1677], ["P", 0.125, 0.125, 0.1258], ["As", 0.375, 0.375, 0.1258], ["P", 0.125, 0.625, 0.1258], ["As", 0.375, 0.875, 0.1258], ["P", 0.625, 0.125, 0.1258], ["As", 0.875, 0.375, 0.1258], ["P", 0.625, 0.625, 0.1258], ["As", 0.875, 0.875, 0.1258], ["Ga", 1.0, 0.0082, 0.0822], ["Ga", 0.2483, 0.2477, 0.0849], ["Ga", 0.0078, 0.5022, 0.0834], ["Ga", 0.2452, 0.7561, 0.0811], ["Ga", 0.5082, 0.9958, 0.0805], ["Ga", 0.745, 0.2447, 0.0822], ["Ga", 0.5067, 0.5007, 0.0837], ["Ga", 0.7522, 0.746, 0.0828], ["P", 0.1291, 0.3729, 0.0438], ["As", 0.3766, 0.1349, 0.0398], ["P", 0.1343, 0.9013, 0.0402], ["As", 0.3814, 0.6267, 0.0404], ["P", 0.6319, 0.3792, 0.0428], ["As", 0.867, 0.1217, 0.0366], ["P", 0.6349, 0.8624, 0.0389], ["As", 0.8974, 0.6372, 0.0394], ["Ga", 0.996, 0.2662, 0.0001], ["Ga", 0.2202, 0.0619, 0.9921], ["Ga", 0.9899, 0.8199, 0.9974], ["Ga", 0.272, 0.4754, 0.0033], ["Ga", 0.4904, 0.2801, 0.9992], ["Ga", 0.7969, 0.9373, 0.9947], ["Ga", 0.5458, 0.7002, 0.9961], ["Ga", 0.7727, 0.4948, 0.0023], ["Y", 0.2104, 0.098, 0.9058], ["Y", 0.5123, 0.7656, 0.4835], ["O", 0.2028, 0.541, 0.9579], ["O", 0.9014, 0.9709, 0.8574], ["Y", 0.2327, 0.5897, 0.6279], ["Y", 0.8628, 0.8873, 0.7967], ["Y", 0.6965, 0.0246, 0.5627], ["Y", 0.3364, 0.4984, 0.7603], ["O", 0.8004, 0.3985, 0.634], ["Y", 0.288, 0.7989, 0.9339], ["Y", 0.5314, 0.0179, 0.9437], ["O", 0.4349, 0.33, 0.7848], ["Y", 0.8179, 0.8369, 0.6757], ["Y", 0.7739, 0.509, 0.5016], ["Y", 0.7291, 0.6904, 0.589], ["O", 0.4015, 0.8641, 0.6464], ["O", 0.2988, 0.3543, 0.7142], ["O", 0.2064, 0.7785, 0.6069], ["O", 0.8382, 0.6651, 0.5299], ["O", 0.2939, 0.2579, 0.8783], ["N", 0.0739, 0.1663, 0.5434], ["Y", 0.6765, 0.0946, 0.7545], ["Y", 0.6192, 0.3977, 0.7651], ["Y", 0.9323, 0.2294, 0.5004], ["Y", 0.48, 0.6884, 0.6749], ["O", 0.5961, 0.1952, 0.5442], ["O", 0.3827, 0.3848, 0.9734], ["O", 0.72, 0.9344, 0.9443], ["Y", 0.6615, 0.3905, 0.9241], ["O", 0.1703, 0.5841, 0.7773], ["Y", 0.1313, 0.3576, 0.8327], ["N", 0.9032, 0.4096, 0.4546], ["Y", 0.2174, 0.8743, 0.6659], ["N", 0.3943, 0.7114, 0.5343], ["O", 0.5092, 0.0726, 0.4602], ["N", 0.1588, 0.6099, 0.4543], ["O", 0.9533, 0.4152, 0.8054], ["O", 0.0815, 0.7724, 0.9516], ["Y", 0.4962, 0.2604, 0.4884], ["N", 0.8558, 0.891, 0.4435], ["Y", 0.0008, 0.8336, 0.8888], ["O", 0.6421, 0.5675, 0.7975], ["O", 0.8221, 0.8726, 0.578], ["O", 0.5436, 0.0675, 0.8775], ["O", 0.6633, 0.6536, 0.4498], ["Y", 0.2361, 0.6831, 0.8355], ["Y", 0.8849, 0.5473, 0.8514], ["O", 0.7098, 0.2449, 0.4666], ["O", 0.9727, 0.7171, 0.8265], ["Y", 0.448, 0.3775, 0.6636], ["O", 0.8032, 0.1516, 0.6016], ["Y", 0.028, 0.6959, 0.7571], ["N", 0.7466, 0.2833, 0.7325], ["Y", 0.8798, 0.8501, 0.5099], ["O", 0.0645, 0.1811, 0.8642], ["Y", 0.7038, 0.3291, 0.5822], ["O", 0.5721, 0.2139, 0.9564], ["O", 0.3585, 0.0258, 0.7949], ["Y", 0.9634, 0.2761, 0.9133], ["O", 0.1439, 0.2131, 0.7806], ["O", 0.2771, 0.7182, 0.6995], ["O", 0.5046, 0.522, 0.7194], ["O", 0.5384, 0.9995, 0.6012], ["N", 0.0974, 0.1669, 0.9624], ["Y", 0.9902, 0.1135, 0.6012], ["O", 0.0431, 0.2915, 0.6147], ["O", 0.3419, 0.6461, 0.892], ["O", 0.89, 0.68, 0.9087], ["N", 0.4058, 0.7365, 0.8024], ["Y", 0.0944, 0.0457, 0.8146], ["O", 0.5793, 0.2579, 0.6335], ["N", 0.3022, 0.2857, 0.6264], ["O", 0.7353, 0.0201, 0.6885], ["Y", 0.6286, 0.7469, 0.7646], ["Y", 0.0096, 0.8059, 0.5969], ["N", 0.9083, 0.0753, 0.7754], ["Y", 0.7389, 0.0997, 0.8556], ["O", 0.7046, 0.544, 0.8832], ["Y", 0.1476, 0.313, 0.6711], ["O", 0.7787, 0.2571, 0.8925], ["Y", 0.3362, 0.1724, 0.7481], ["N", 0.6557, 0.5853, 0.9708], ["Y", 0.931, 0.2711, 0.7601], ["Y", 0.4914, 0.9098, 0.8357], ["O", 0.5125, 0.839, 0.7211], ["Y", 0.7058, 0.0401, 0.4602], ["Y", 0.0313, 0.0221, 0.7184], ["O", 0.5823, 0.77, 0.8713], ["Y", 0.3872, 0.867, 0.5807], ["Y", 0.4387, 0.1756, 0.5882], ["N", 0.0391, 0.4529, 0.8889], ["O", 0.6461, 0.518, 0.5582], ["O", 0.3605, 0.8492, 0.4468], ["O", 0.9857, 0.2096, 0.6965], ["N", 0.8315, 0.7697, 0.7389], ["N", 0.3237, 0.9995, 0.951], ["N", 0.4863, 0.471, 0.4736], ["Y", 0.4483, 0.521, 0.556], ["O", 0.6507, 0.7689, 0.6468], ["O", 0.8602, 0.3772, 0.5433], ["Y", 0.3025, 0.4605, 0.4441], ["O", 0.3221, 0.0341, 0.5567], ["Y", 0.5236, 0.5948, 0.8515], ["O", 0.6444, 0.2143, 0.8111], ["O", 0.4946, 0.7979, 0.9532], ["N", 0.8919, 0.3937, 0.9703], ["O", 0.2359, 0.0301, 0.7092], ["Y", 0.0116, 0.5626, 0.9459], ["Y", 0.696, 0.7272, 0.9216], ["N", 0.1047, 0.8776, 0.7667], ["N", 0.6639, 0.9267, 0.7997], ["Y", 0.9617, 0.4739, 0.6081], ["Y", 0.1838, 0.6771, 0.5227], ["O", 0.5019, 0.4059, 0.8846], ["N", 0.1551, 0.5261, 0.5685], ["O", 0.6436, 0.8916, 0.5077], ["O", 0.8307, 0.0591, 0.5112], ["N", 0.0801, 0.1009, 0.4536], ["N", 0.1914, 0.8902, 0.876], ["O", 0.2953, 0.2768, 0.4639], ["O", 0.3905, 0.3295, 0.544], ["O", 0.2931, 0.4825, 0.8359], ["Y", 0.196, 0.3222, 0.5673], ["Y", 0.5437, 0.9842, 0.6707], ["Y", 0.4665, 0.2486, 0.846], ["Y", 0.3102, 0.4491, 0.9077], ["N", 0.0122, 0.9282, 0.6532], ["Y", 0.7808, 0.2323, 0.6692], ["Y", 0.3186, 0.8593, 0.755], ["O", 0.5054, 0.12, 0.7179], ["O", 0.8924, 0.666, 0.6219], ["Y", 0.1706, 0.0227, 0.5129], ["N", 0.4309, 0.5514, 0.6259], ["N", 0.0737, 0.8502, 0.5314], ["O", 0.0909, 0.4956, 0.6599]]}, "structure_after_r2scan": {"lattice_angstrom": [[11.115, 0.0, 0.0], [0.0, 11.115, 0.0], [0.0, 0.0, 33.141]], "sites_fractional": [["Ga", 0.983, 0.9832, 0.4213], ["Ga", 0.1915, 0.1926, 0.4261], ["Ga", 0.0128, 0.507, 0.4272], ["Ga", 0.2331, 0.7339, 0.4212], ["Ga", 0.4397, 0.9721, 0.4194], ["Ga", 0.7869, 0.3089, 0.4215], ["Ga", 0.5562, 0.525, 0.4249], ["Ga", 0.7609, 0.7661, 0.4159], ["P", 0.1235, 0.3712, 0.3813], ["As", 0.3504, 0.122, 0.3777], ["P", 0.1192, 0.8676, 0.379], ["As", 0.382, 0.6191, 0.3794], ["P", 0.6367, 0.3869, 0.3778], ["As", 0.8686, 0.1316, 0.38], ["P", 0.6113, 0.8793, 0.3795], ["As", 0.8837, 0.6253, 0.3789], ["Ga", 0.0027, 0.2491, 0.3367], ["Ga", 0.2371, 0.992, 0.3349], ["Ga", 0.0044, 0.7482, 0.3352], ["Ga", 0.2442, 0.4946, 0.3368], ["Ga", 0.5025, 0.2491, 0.3383], ["Ga", 0.7413, 0.004, 0.3371], ["Ga", 0.5036, 0.7496, 0.3355], ["Ga", 0.7527, 0.5068, 0.3349], ["P", 0.125, 0.125, 0.2935], ["As", 0.375, 0.375, 0.2935], ["P", 0.125, 0.625, 0.2935], ["As", 0.375, 0.875, 0.2935], ["P", 0.625, 0.125, 0.2935], ["As", 0.875, 0.375, 0.2935], ["P", 0.625, 0.625, 0.2935], ["As", 0.875, 0.875, 0.2935], ["Ga", 0.0044, 0.0, 0.2515], ["Ga", 0.2456, 0.25, 0.2515], ["Ga", 0.0044, 0.5, 0.2515], ["Ga", 0.2456, 0.75, 0.2515], ["Ga", 0.5044, 0.0, 0.2515], ["Ga", 0.7456, 0.25, 0.2515], ["Ga", 0.5044, 0.5, 0.2515], ["Ga", 0.7456, 0.75, 0.2515], ["P", 0.125, 0.375, 0.2096], ["As", 0.375, 0.125, 0.2096], ["P", 0.125, 0.875, 0.2096], ["As", 0.375, 0.625, 0.2096], ["P", 0.625, 0.375, 0.2096], ["As", 0.875, 0.125, 0.2096], ["P", 0.625, 0.875, 0.2096], ["As", 0.875, 0.625, 0.2096], ["Ga", 0.0044, 0.25, 0.1677], ["Ga", 0.2456, 0.0, 0.1677], ["Ga", 0.0044, 0.75, 0.1677], ["Ga", 0.2456, 0.5, 0.1677], ["Ga", 0.5044, 0.25, 0.1677], ["Ga", 0.7456, 0.0, 0.1677], ["Ga", 0.5044, 0.75, 0.1677], ["Ga", 0.7456, 0.5, 0.1677], ["P", 0.125, 0.125, 0.1258], ["As", 0.375, 0.375, 0.1258], ["P", 0.125, 0.625, 0.1258], ["As", 0.375, 0.875, 0.1258], ["P", 0.625, 0.125, 0.1258], ["As", 0.875, 0.375, 0.1258], ["P", 0.625, 0.625, 0.1258], ["As", 0.875, 0.875, 0.1258], ["Ga", 0.0023, 0.0029, 0.0836], ["Ga", 0.2481, 0.2464, 0.0847], ["Ga", 0.0096, 0.5011, 0.0834], ["Ga", 0.2481, 0.7523, 0.0821], ["Ga", 0.5026, 0.9992, 0.0822], ["Ga", 0.7437, 0.2442, 0.0832], ["Ga", 0.5064, 0.4991, 0.0832], ["Ga", 0.7504, 0.7472, 0.084], ["P", 0.1244, 0.3667, 0.0432], ["As", 0.3714, 0.1289, 0.0395], ["P", 0.14, 0.9015, 0.0408], ["As", 0.3742, 0.6181, 0.0387], ["P", 0.6302, 0.3737, 0.0424], ["As", 0.87, 0.1183, 0.0379], ["P", 0.6172, 0.8558, 0.0424], ["As", 0.8911, 0.6327, 0.038], ["Ga", 0.9961, 0.2591, 0.9982], ["Ga", 0.2192, 0.0571, 0.9893], ["Ga", 0.0333, 0.7689, 0.0036], ["Ga", 0.2691, 0.4616, 0.001], ["Ga", 0.4888, 0.2691, 0.9992], ["Ga", 0.7527, 0.964, 0.0033], ["Ga", 0.5404, 0.6908, 0.9955], ["Ga", 0.7681, 0.4828, 0.0005], ["Y", 0.2029, 0.0786, 0.9025], ["Y", 0.5042, 0.757, 0.4847], ["O", 0.1947, 0.5158, 0.9549], ["O", 0.8889, 0.9427, 0.857], ["Y", 0.2188, 0.5835, 0.634], ["Y", 0.8486, 0.8706, 0.7947], ["Y", 0.6865, 0.0143, 0.5626], ["Y", 0.3282, 0.4754, 0.7611], ["O", 0.7882, 0.3883, 0.634], ["Y", 0.2898, 0.7826, 0.9323], ["Y", 0.5233, 0.0032, 0.9405], ["O", 0.4254, 0.31, 0.7849], ["Y", 0.8105, 0.8147, 0.6746], ["Y", 0.762, 0.4992, 0.5008], ["Y", 0.722, 0.6805, 0.5878], ["O", 0.3886, 0.8598, 0.648], ["O", 0.2929, 0.3372, 0.7143], ["O", 0.1967, 0.7729, 0.6092], ["O", 0.825, 0.6572, 0.5284], ["O", 0.2861, 0.2394, 0.8766], ["N", 0.066, 0.1611, 0.5434], ["Y", 0.6658, 0.0785, 0.7524], ["Y", 0.612, 0.381, 0.7678], ["Y", 0.925, 0.2232, 0.5003], ["Y", 0.4688, 0.6756, 0.6745], ["O", 0.5864, 0.1851, 0.5433], ["O", 0.3835, 0.3726, 0.9718], ["O", 0.722, 0.9243, 0.9517], ["Y", 0.6563, 0.369, 0.9227], ["O", 0.2025, 0.6298, 0.7718], ["Y", 0.1177, 0.3304, 0.8332], ["N", 0.8965, 0.4049, 0.4533], ["Y", 0.204, 0.8763, 0.6679], ["N", 0.3823, 0.7014, 0.5347], ["O", 0.5033, 0.0662, 0.4598], ["N", 0.1529, 0.6053, 0.4545], ["O", 0.9558, 0.4094, 0.801], ["O", 0.0858, 0.7502, 0.9524], ["Y", 0.4885, 0.2537, 0.4885], ["N", 0.8496, 0.8879, 0.443], ["Y", 0.9988, 0.8112, 0.8849], ["O", 0.66, 0.5471, 0.8014], ["O", 0.8122, 0.8613, 0.5773], ["O", 0.5389, 0.0522, 0.8754], ["O", 0.6553, 0.6522, 0.4476], ["Y", 0.2424, 0.6652, 0.8373], ["Y", 0.8712, 0.5308, 0.8475], ["O", 0.7032, 0.237, 0.4646], ["O", 0.9694, 0.7003, 0.8243], ["Y", 0.4345, 0.3595, 0.6633], ["O", 0.7909, 0.1424, 0.6013], ["Y", 0.0212, 0.6862, 0.7568], ["N", 0.7311, 0.2717, 0.7319], ["Y", 0.8718, 0.8424, 0.5098], ["O", 0.0527, 0.1531, 0.8636], ["Y", 0.6947, 0.3201, 0.5815], ["O", 0.5692, 0.1949, 0.9575], ["O", 0.337, 0.9937, 0.7919], ["Y", 0.9518, 0.2504, 0.9122], ["O", 0.1345, 0.1954, 0.7804], ["O", 0.2665, 0.7034, 0.6934], ["O", 0.496, 0.5194, 0.7254], ["O", 0.5288, 0.9877, 0.6009], ["N", 0.0952, 0.1575, 0.961], ["Y", 0.9773, 0.1023, 0.6002], ["O", 0.0349, 0.2773, 0.6163], ["O", 0.348, 0.6206, 0.8922], ["O", 0.8893, 0.664, 0.907], ["N", 0.4218, 0.7117, 0.8053], ["Y", 0.0898, 0.0245, 0.8085], ["O", 0.5686, 0.2488, 0.6325], ["N", 0.2942, 0.2664, 0.6266], ["O", 0.7323, 0.003, 0.6894], ["Y", 0.6197, 0.7174, 0.7637], ["Y", 0.0024, 0.7942, 0.5966], ["N", 0.8898, 0.0645, 0.7767], ["Y", 0.7379, 0.0824, 0.8501], ["O", 0.7024, 0.5279, 0.8864], ["Y", 0.1436, 0.2777, 0.6729], ["O", 0.7682, 0.2352, 0.8911], ["Y", 0.323, 0.1472, 0.7465], ["N", 0.6522, 0.5799, 0.9715], ["Y", 0.9158, 0.2595, 0.7585], ["Y", 0.4871, 0.8931, 0.8334], ["O", 0.4971, 0.8132, 0.7225], ["Y", 0.6989, 0.0337, 0.4613], ["Y", 0.0016, 0.0128, 0.7144], ["O", 0.5865, 0.7626, 0.8735], ["Y", 0.3729, 0.8567, 0.5821], ["Y", 0.4284, 0.1633, 0.5872], ["N", 0.0188, 0.4253, 0.887], ["O", 0.6341, 0.5107, 0.5581], ["O", 0.3592, 0.8409, 0.4457], ["O", 0.9612, 0.2006, 0.6956], ["N", 0.8217, 0.7496, 0.7378], ["N", 0.3189, 0.9865, 0.9487], ["N", 0.4838, 0.4639, 0.4717], ["Y", 0.4363, 0.5135, 0.559], ["O", 0.6375, 0.7606, 0.6458], ["O", 0.8434, 0.3639, 0.5404], ["Y", 0.2983, 0.4565, 0.4448], ["O", 0.3141, 0.022, 0.5554], ["Y", 0.5308, 0.5859, 0.8536], ["O", 0.6362, 0.2024, 0.8097], ["O", 0.4921, 0.7902, 0.953], ["N", 0.8831, 0.3779, 0.9689], ["O", 0.1976, 0.0596, 0.7003], ["Y", 0.0035, 0.5358, 0.9417], ["Y", 0.7003, 0.7162, 0.9228], ["N", 0.091, 0.8721, 0.7581], ["N", 0.6543, 0.913, 0.7974], ["Y", 0.9575, 0.463, 0.6158], ["Y", 0.1729, 0.6669, 0.5247], ["O", 0.4977, 0.3874, 0.8823], ["N", 0.1377, 0.5208, 0.5724], ["O", 0.6367, 0.8832, 0.5074], ["O", 0.8242, 0.0518, 0.5118], ["N", 0.0779, 0.0956, 0.4527], ["N", 0.1947, 0.8605, 0.8743], ["O", 0.2918, 0.272, 0.4629], ["O", 0.3794, 0.3241, 0.5443], ["O", 0.2645, 0.4649, 0.8321], ["Y", 0.1842, 0.3152, 0.57], ["Y", 0.5409, 0.9628, 0.6694], ["Y", 0.4622, 0.2282, 0.8448], ["Y", 0.309, 0.4271, 0.9062], ["N", 0.9983, 0.9183, 0.6509], ["Y", 0.7634, 0.2223, 0.6685], ["Y", 0.3111, 0.8069, 0.7559], ["O", 0.4926, 0.0959, 0.7163], ["O", 0.8821, 0.6577, 0.6237], ["Y", 0.1615, 0.0162, 0.513], ["N", 0.414, 0.5366, 0.6275], ["N", 0.0662, 0.8425, 0.531], ["O", 0.0863, 0.4725, 0.6652]]}, "definitions": "The barrier for holes is the channel's valence edge less the insulator's, and that for electrons is the insulator's conduction edge less the channel's. By our own rule, the glass's valence edge passes over one filled level for every 20 anions, which in oxides usually puts it 0.2 to 0.7 eV under the highest, and with nitrogen can put it further. Its conduction edge passes over up to as many empty levels that are spread over fewer than ten atoms.", "run_times": ["r²SCAN and HSE06 on the channel's crystal in our DFT code (8 atoms): 49 s on 16 vCPUs (AMD EPYC).", "melt, quench and vibrations of the glass with PET-MAD, 6 runs (99 atoms): 997 to 1,136 s each on 4 vCPUs (Intel Xeon).", "r²SCAN relaxation of the glass in our DFT code, 6 runs (99 atoms): 90 to 743 s each on 16 vCPUs (AMD EPYC).", "levels of the glass in our DFT code, once with HSE06 and twice with dielectric-dependent PBE0, 6 runs (99 atoms): 201 to 365 s each on 16 vCPUs (AMD EPYC).", "melt and quench of the insulator on the channel with PET-MAD, 10 runs (223 atoms): 643 to 2,545 s each on 16 vCPUs (AMD EPYC, Intel Xeon).", "r²SCAN relaxation of the stack in our DFT code, 10 runs (223 atoms): 251 to 680 s each on 16 vCPUs (AMD EPYC, Intel Xeon)."]}